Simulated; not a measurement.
{"formula": "Ca2CuO3", "space_group": "Immm", "property": "core-level shift in X-ray photoemission", "of": {"line": "O 1s", "reference": "IrO₂, in space group 136"}, "method": {"name": "r²SCAN without spin–orbit coupling, with a core electron taken out of one atom in a supercell of 72 atoms, and the valence electrons relaxed (ΔSCF). Our own script subtracts the reference crystal's result", "program": "VASP 6.6.1, with our DFT code and pydefect 0.10.1 for a charged supercell's images", "known_error": "Our only tests on magnets were ten lines of Fe, Co, Ni, NiO, Co₃Sn₂S₂, CuBi₂O₄ and VN (to which r²SCAN gives moments), of which divalent Cu's lay 1.5 eV below the measured one, and the others from 0.7 below to 0.4 above, while in ionic oxides without moments most lines were about 1 eV too high."}, "notes": ["The spins were started in the crystal's antiferromagnetic order. The reference, IrO₂, is calculated with no moments allowed, so any shift includes what the moments themselves do.", "The hole leaves the supercell charged. The screening part includes a correction of +0.37 eV for its periodic images, with the electrons' permittivity of 4.0 to 9.3 that our DFT code gives in PBEsol+U.", "Counted from the valence band's top, as the known error's measurements of such crystals are too, a shift tells as much of that top as of the atom's charge. Counted from the Fermi level, as most spectra are, the line would lie higher by up to that top's real distance from the conduction band. The top is r²SCAN's, whose error differs between kinds of state, so a small shift between two crystals with unlike tops may be the functional's.", "The sites of O are numbered as the structure lists them, and a value without a site is the mean over its atoms.", "A positive shift is a higher binding energy than the reference's. The initial-state part is from the level's depth in the ground state, and the screening part is positive where the hole is screened less well than in the reference. Satellites, vibrations and surfaces are left out.", "The level's depth is from the crystal's own cell, and the screening part from two runs of the supercell with the same settings, with the hole and without. There the hole's atom is a species of its own, and the others may have softer PAW files.", "The reference was calculated at its measured structure.", "The remaining notes are on the crystal's structure and ground state.", "r²SCAN can choose the wrong magnetic order, or give one to a crystal that really has none."], "caution": "The crystal's structure or ground state is in some doubt; see the notes after the results.", "structure": {"cell": {"a": 3.248, "b": 3.774, "c": 12.142}, "sites": [["Ca", "4i", 0, 0, 0.3504], ["Cu", "2a", 0, 0, 0], ["O", "2d", 0.5, 0, 0.5], ["O", "4i", 0, 0, 0.1604]], "relaxed_in": "r²SCAN", "starting_structure": "a measured one from the Crystallography Open Database"}, "values": {"binding_energy_from_the_valence_band_top_eV": 528.82, "binding_energy_shift_eV": -1.18, "initial_state_part_eV": -2.29, "screening_part_eV": 1.11, "binding_energy_from_the_valence_band_top_by_site_eV": {"O1": 529.12, "O2": 528.66}, "binding_energy_shift_by_site_eV": {"O1": -0.88, "O2": -1.34}, "initial_state_part_by_site_eV": {"O1": -1.98, "O2": -2.44}, "screening_part_by_site_eV": {"O1": 1.1, "O2": 1.11}, "counted_from": "the valence band's top", "reference_counted_from": "the Fermi level"}, "ground_state": {"method": "r²SCAN", "program": "our DFT code", "energy_above_hull_meV_per_atom": 0, "magnetic_order": "antiferromagnetic"}, "notes_on_the_results": {"notes": ["The remaining notes are on the crystal's structure and ground state.", "Without a U, the gap in r²SCAN of a compound with moments on an open d shell can be several times too narrow."]}, "run_times": {"this_property": ["Our DFT code, PBEsol+U DFPT permittivity and Born charges with their ground state (12 atoms, 240 k-points, 288-point k-mesh for the field's response in a reduced basis, spin-polarised): 3.4 min on 16 vCPUs (AMD EPYC).", "pydefect, image-charge correction: 2 s on 4 vCPUs (AMD EPYC).", "Its runs, timed or not, include those on its reference."]}}